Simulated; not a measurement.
{"formula": "Ca7Y", "space_group": "Fm-3m", "property": "electric field gradients and quadrupole couplings", "method": {"name": "r²SCAN", "program": "dft", "known_error": "In our tests on 74 crystals, none a known magnet or with a U, 83 quadrupole couplings lay typically 10% from the measured ones, but small ones can be far off, and in four salts with nearly degenerate d orbitals Fe's Mössbauer splittings were mostly 1.6 to 3 times too large."}, "notes": ["The gradients are for atoms at rest. Vzz is the tensor's principal value of largest size. A coupling is the size of eQVzz/h, for the isotope's tabulated quadrupole moment Q (Stone, IAEA, INDC(NDS)-0833, 2021). A site's number counts its element's sites in the structure's order.", "The remaining notes are on the crystal's structure and ground state.", "r²SCAN can give a metal moments that are too large, or that the real one lacks, and can choose the wrong order."], "caution": "Some of these results are doubtful; see the notes after them.", "values": {"sites": {"Ca1": {"Vzz_1e21_V_per_m2": -0.58, "asymmetry": 0.0, "Vzz_axis": "along ⟨111⟩", "isotope": "43Ca", "quadrupole_coupling_size_MHz": 0.57, "highest_NQR_line_MHz": 0.122}, "Ca2": {"Vzz_1e21_V_per_m2": -1.15, "asymmetry": 0.17, "Vzz_axis": "towards a neighbouring Y", "isotope": "43Ca", "quadrupole_coupling_size_MHz": 1.13, "highest_NQR_line_MHz": 0.242}, "Y": {"Vzz_1e21_V_per_m2": -1.11, "asymmetry": 0.0}}}, "structure": {"cell": {"a": 10.993}, "sites": [["Ca", "4a", 0, 0, 0], ["Ca", "24d", 0, 0.25, 0.25], ["Y", "4b", 0.5, 0.5, 0.5]], "relaxed_in": "r²SCAN", "starting_structure": "a calculated one from the Alexandria database"}, "ground_state": {"method": "r²SCAN", "program": "dft", "energy_above_hull_meV_per_atom": 53, "magnetic_order": "antiferromagnetic"}, "notes_on_the_results": {"notes": ["At Ca1, a coarser mesh of k-points changes the gradient by 7%.", "The structure's symmetry would allow no gradient at Ca1, but the magnetic order, or a distortion too slight to be shown, breaks that symmetry.", "At Y, a coarser mesh of k-points may change the gradient by up to a quarter, or by 0.04 × 10²¹ V/m² where it is small.", "The gradients are those of the magnetic state, whose order, uneven filling of the orbitals or slight distortion can give a site a gradient or an asymmetry that the structure's symmetry forbids. Where it makes a site's atoms differ, the largest is given. Vzz runs from −0.58 to −0.03 at Ca1 and from −1.15 to −0.68 at Ca2. An NQR line leaves out the hyperfine field of that order, which would split it.", "The remaining notes are on the crystal's structure and ground state.", "In its magnetic order, a distortion strains the crystal by up to 0.7% and shifts atoms by up to 0.02 Å, which is averaged out in the structure that is given."]}, "run_times": {"this_property": ["r²SCAN single point with electric field gradients, 2 runs (32 atoms, spin-polarised): 9.7 min (49 k-points) and 18 min (100 k-points) on 16 vCPUs (AMD EPYC)."]}}